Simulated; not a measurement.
{"formula": "La4GaSn3", "space_group": "Pmm2", "property": "electric field gradients and quadrupole couplings", "method": {"name": "r²SCAN", "program": "dft", "known_error": "In our tests on 74 crystals, none a known magnet or with a U, 83 quadrupole couplings lay typically 10% from the measured ones, but small ones can be far off, and in four salts with nearly degenerate d orbitals Fe's Mössbauer splittings were mostly 1.6 to 3 times too large."}, "notes": ["The gradients are for atoms at rest. Vzz is the tensor's principal value of largest size. A coupling is the size of eQVzz/h, for the isotope's tabulated quadrupole moment Q (Stone, IAEA, INDC(NDS)-0833, 2021). A site's number counts its element's sites in the structure's order.", "Spin–orbit coupling is left out, which can move the gradients at and beside Sn. In our tests it moved some heavy elements' by next to nothing, and Bi's in Bi₂Se₃ by over half.", "The gradients are those of the magnetic state, whose order, uneven filling of the orbitals or slight distortion can give a site a gradient or an asymmetry that the structure's symmetry forbids. Where it makes a site's atoms differ, the largest is given. An NQR line leaves out the hyperfine field of that order, which would split it.", "The remaining notes are on the crystal's structure and ground state.", "r²SCAN can give a metal moments that are too large, or that the real one lacks, and can choose the wrong order."], "values": {"sites": {"La1": {"Vzz_1e21_V_per_m2": -2.08, "asymmetry": 0.64, "isotope": "139La", "quadrupole_coupling_size_MHz": 10.3, "highest_NQR_line_MHz": 2.12}, "La2": {"Vzz_1e21_V_per_m2": -3.63, "asymmetry": 0.55, "isotope": "139La", "quadrupole_coupling_size_MHz": 18.1, "highest_NQR_line_MHz": 3.75}, "La3": {"Vzz_1e21_V_per_m2": -2.53, "asymmetry": 0.8, "isotope": "139La", "quadrupole_coupling_size_MHz": 12.6, "highest_NQR_line_MHz": 2.52}, "La4": {"Vzz_1e21_V_per_m2": -4.51, "asymmetry": 0.21, "isotope": "139La", "quadrupole_coupling_size_MHz": 22.5, "highest_NQR_line_MHz": 4.8}, "Ga": {"Vzz_1e21_V_per_m2": -6.18, "asymmetry": 0.79, "Vzz_axis": "along b", "isotope": "69Ga", "quadrupole_coupling_size_MHz": 25.5, "highest_NQR_line_MHz": 14.0}, "Sn1": {"Vzz_1e21_V_per_m2": -15.1, "asymmetry": 0.06}, "Sn2": {"Vzz_1e21_V_per_m2": -10.8, "asymmetry": 0.73}, "Sn3": {"Vzz_1e21_V_per_m2": -14.6, "asymmetry": 0.18}}}, "structure": {"cell": {"a": 4.417, "b": 4.758, "c": 11.93}, "sites": [["La", "1a", 0, 0, 0], ["La", "1b", 0, 0.5, 0.488], ["La", "1c", 0.5, 0, 0.7121], ["La", "1d", 0.5, 0.5, 0.2173], ["Ga", "1a", 0, 0, 0.2751], ["Sn", "1b", 0, 0.5, 0.7688], ["Sn", "1c", 0.5, 0, 0.4249], ["Sn", "1d", 0.5, 0.5, 0.9377]], "relaxed_in": "r²SCAN", "starting_structure": "a calculated one from the Alexandria database"}, "ground_state": {"method": "r²SCAN", "program": "dft", "energy_above_hull_meV_per_atom": 33, "magnetic_order": "antiferromagnetic"}, "notes_on_the_results": {"notes": ["By Löwdin's projections, Ga's p orbital along the axis of Vzz holds 0.92 electrons, and the two across it 0.73 each on average. These counts move charge from anions to cations, so they compare only between sites with like neighbours, and to about 0.03 electron. In our tests an imbalance of under 0.2 electron followed the gradient poorly.", "At La1, La2, La3, La4, Sn1, Sn2 and Sn3, a coarser mesh of k-points may change the gradient by up to a quarter, or by 0.04 × 10²¹ V/m² where it is small."]}, "run_times": {"this_property": ["r²SCAN single point with electric field gradients, 2 runs (16 atoms, spin-polarised): 90 s (216 k-points) and 2.5 min (396 k-points) on 16 vCPUs (AMD EPYC).", "r²SCAN single point (16 atoms, 216 k-points, spin-polarised): 84 s on 16 vCPUs (AMD EPYC).", "Together these used 86 vCPU-minutes."]}}